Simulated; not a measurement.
{"formula": "SrZrO3", "space_group": "C2/m", "property": "refractive index and optical absorption", "method": {"name": "r²SCAN by independent particles, moved to HSE06's gap, without excitons, local fields, phonons or spin–orbit coupling", "program": "dft", "known_error": "In our tests on 54 crystals with direct gaps over 1.2 eV, it missed the refractive index measured below the gap by 3% on average, while Abbe numbers were about a quarter too high, and absorption near the edge was often only half the measured."}, "notes": ["The remaining notes are on the crystal's structure and ground state.", "The gap in r²SCAN is typically 20 to 30% too narrow, by our tests."], "values": {"refractive_index_at_long_wavelengths": 1.9, "electronic_permittivity": 3.63, "refractive_index_at_589_nm": 1.94, "refractive_index_at_589_nm_by_polarisation": {"along b": 1.92, "at 37° from c": 1.92, "at 30° from a": 1.97}, "birefringence_at_long_wavelengths": 0.047, "birefringence_at_589_nm": 0.052, "abbe_number": 40, "onset_of_direct_absorption_at_1_per_μm_eV": 5.66, "onset_above_band_gap_eV": 0.36, "onset_of_direct_absorption_at_10_per_μm_eV": 6.15, "direct_absorption_at_589_nm_per_μm": 0, "efficiency_of_an_ideal_solar_cell_0.5_μm_thick_by_direct_absorption_percent": 0.0}, "structure": {"cell": {"a": 11.801, "b": 3.872, "c": 6.754, "beta": 96.29}, "sites": [["Sr", "4i", 0.1311, 0, 0.3748], ["Zr", "4i", 0.3726, 0, 0.0909], ["O", "4i", 0.1734, 0, 0.9927], ["O", "4i", 0.3353, 0, 0.3737], ["O", "4i", 0.4569, 0, 0.8128]], "relaxed_in": "r²SCAN", "starting_structure": "a calculated one from the Alexandria database"}, "ground_state": {"method": "r²SCAN", "program": "dft", "energy_above_hull_meV_per_atom": 109, "magnetic_order": "none"}, "notes_on_the_results": {"notes": ["Every transition is moved up by 0.98 eV, which makes the least direct gap 5.35 eV, as in HSE06. The band gap in HSE06 is 5.30 eV, and without phonons nothing is absorbed between the two.", "The transition across r²SCAN's least direct gap, at Γ, is weak: its Kane energy 2|p|²/m is 0.93 eV, as a mean over polarisations. The first transition at that point whose mean Kane energy is 1 eV or more lies 0.69 eV higher.", "Direct absorption that is under 1 per μm, but can still matter in a thick piece, begins at the least direct gap of 5.35 eV.", "Some polarisation reaches 1 per μm at 5.38 eV, and at 5.96 eV all of them do, a spread of 0.58 eV. The first polarisation lies at 30° from c and the last along b, 90° apart.", "Up to 12 eV, the mean ε₂, smoothed by 0.1 eV, has peaks of 4.6 at 7.1 eV, 5.2 at 8.1 eV, 5.1 at 8.7 eV and 4.5 at 10.7 eV.", "The onsets share the error of HSE06's gap. In our tests on crystals other than halides to which it gave 4 to 6 eV, HSE06 missed 14 measured band gaps by 0.4 eV on average, nearly always too narrow, and 28 edges of absorption by as much, either way.", "The remaining notes are on the crystal's structure and ground state.", "The crystal lies 109 meV per atom above another structure of this formula, a measured one (COD 1528398) in space group Pnma."]}, "run_times": {"this_property": ["HSE06 single point with band energies (10 atoms, 36 k-points, bands at 5 k-points): 10 s on 16 vCPUs (AMD EPYC).", "r²SCAN single point with independent-particle optics (10 atoms, 108 k-points, 93 bands, k·p interpolation between the k-points): 46 s on 4 vCPUs (AMD EPYC).", "r²SCAN single point with independent-particle optics (10 atoms, 108 k-points, 1 k-point for the optics, 39 empty bands): 16 s on 4 vCPUs (AMD EPYC).", "Together these used 6.8 vCPU-minutes."]}}